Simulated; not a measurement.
{"formula": "Y4Ni2SnGe4", "space_group": "C2/m", "property": "band gap", "method": {"name": "HSE06, without phonons or spin–orbit coupling", "program": "dft", "known_error": "In our tests HSE06 closed several narrow gaps, of up to 0.3 eV, and an optical one of 0.75 eV. A zero can also be false where the real crystal has a lower symmetry."}, "values": {"band_gap_eV": 0.0, "band_gap_with_spin_orbit_eV": null}, "structure": {"cell": {"a": 15.47, "b": 4.246, "c": 7.054, "beta": 108.85}, "sites": [["Y", "4i", 0.3457, 0, 0.0611], ["Y", "4i", 0.4092, 0, 0.6138], ["Ni", "4i", 0.2167, 0, 0.6422], ["Sn", "2a", 0, 0, 0], ["Ge", "4i", 0.0665, 0, 0.658], ["Ge", "4i", 0.2083, 0, 0.2781]], "relaxed_in": "r²SCAN", "starting_structure": "a calculated one, made by putting other elements into a structure from the Materials Project or the Crystallography Open Database and relaxing it with the learned potential PET-OMat"}, "ground_state": {"method": "r²SCAN", "program": "dft", "energy_above_hull_meV_per_atom": 0, "band_gap_eV": 0.0, "band_gap_with_spin_orbit_eV": 0.0, "magnetic_order": "none"}, "notes_on_the_results": {"notes": ["HSE06 with spin–orbit coupling wasn't run, since so plain a metal would have no gap with it either."]}, "run_times": {"this_property": ["HSE06 single point with band energies (11 atoms, 80 k-points, bands at 14 k-points): 36 s on 16 vCPUs (AMD EPYC)."]}}